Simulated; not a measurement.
{"formula": "Sc(HCO2)3", "space_group": "R-3c", "property": "infrared spectrum", "method": {"name": "r²SCAN+rVV10, from the harmonic vibrations at Γ and the Born charges, with the response to a field in r²SCAN", "program": "dft", "known_error": "In our tests of r²SCAN on 200 measured infrared and Raman lines of 41 crystals, half of the frequencies were within 1.6% and nine in ten within 7%, soft ones worst, but no intensity was compared with a measurement."}, "notes": ["By symmetry, the optical modes are 5A1g + 12Eg, seen in Raman spectra alone; 7A2u + 13Eu, seen in infrared spectra alone; and 6A1u + 7A2g, seen in neither.", "Only a few kinds of bond are examined in naming a mode's motion, so it may also stretch others.", "The lines are at their harmonic, transverse frequencies. Stability away from Γ wasn't calculated. Intensities are areas, averaged over directions and for a mole of the formula as it's written. A relative one has the largest as 100, and is null where symmetry forbids the line. Brackets give the direction of the field that is absorbed. Only the main shares of the kinetic energy are given.", "Harmonic stretches of bonds to H lie several per cent above the real ones.", "The remaining notes are on the crystal's structure and ground state.", "The gap in r²SCAN+rVV10 is typically 20 to 30% too narrow, by our tests."], "values": {"infrared_active_lines": 20, "strongest_line_cm-1": 1554, "its_intensity_km_per_mol": 4949, "total_intensity_km_per_mol": 9536, "highest_polar_longitudinal_frequency_cm-1": 3062, "lines": [{"frequency_cm-1": 63, "symmetry": "Eu (⊥ c)", "relative_intensity": 0, "raman_active": false, "kinetic_energy": "O 65%, Sc 28%", "motion": "turns HCO₂ groups"}, {"frequency_cm-1": 77, "symmetry": "Eg", "relative_intensity": null, "raman_active": true, "kinetic_energy": "O 93%"}, {"frequency_cm-1": 89, "symmetry": "A2g", "relative_intensity": null, "raman_active": false, "kinetic_energy": "O 84%, C 15%", "motion": "shifts HCO₂ groups"}, {"frequency_cm-1": 96, "symmetry": "A2u (∥ c)", "relative_intensity": 0, "raman_active": false, "kinetic_energy": "O 75%, C 23%", "motion": "shifts HCO₂ groups"}, {"frequency_cm-1": 100, "symmetry": "A1g", "relative_intensity": null, "raman_active": true, "kinetic_energy": "O 99%", "motion": "turns HCO₂ groups"}, {"frequency_cm-1": 110, "symmetry": "Eu (⊥ c)", "relative_intensity": 0, "raman_active": false, "kinetic_energy": "O 86%", "motion": "shifts HCO₂ groups"}, {"frequency_cm-1": 136, "symmetry": "A1u", "relative_intensity": null, "raman_active": false, "kinetic_energy": "O 99%", "motion": "turns HCO₂ groups"}, {"frequency_cm-1": 159, "symmetry": "Eu (⊥ c)", "relative_intensity": 0, "raman_active": false, "kinetic_energy": "O 48%, C 32%", "motion": "shifts HCO₂ groups"}, {"frequency_cm-1": 169, "symmetry": "Eg", "relative_intensity": null, "raman_active": true, "kinetic_energy": "O 72%, C 25%", "motion": "shifts HCO₂ groups"}, {"frequency_cm-1": 181, "symmetry": "A1u", "relative_intensity": null, "raman_active": false, "kinetic_energy": "O 42%, Sc 37%, C 19%", "motion": "shifts HCO₂ groups"}, {"frequency_cm-1": 186, "symmetry": "A2g", "relative_intensity": null, "raman_active": false, "kinetic_energy": "O 88%", "motion": "shifts HCO₂ groups"}, {"frequency_cm-1": 189, "symmetry": "Eu (⊥ c)", "relative_intensity": 0, "raman_active": false, "kinetic_energy": "O 69%, Sc 25%", "motion": "turns HCO₂ groups"}, {"frequency_cm-1": 201, "symmetry": "Eg", "relative_intensity": null, "raman_active": true, "kinetic_energy": "O 87%", "motion": "turns HCO₂ groups"}, {"frequency_cm-1": 217, "symmetry": "A2u (∥ c)", "relative_intensity": 3, "raman_active": false, "kinetic_energy": "O 73%, Sc 22%", "motion": "turns HCO₂ groups"}, {"frequency_cm-1": 236, "symmetry": "A2u (∥ c)", "relative_intensity": 0, "raman_active": false, "kinetic_energy": "H 40%, C 39%, O 20%", "motion": "turns HCO₂ groups"}, {"frequency_cm-1": 239, "symmetry": "A2g", "relative_intensity": null, "raman_active": false, "kinetic_energy": "C 47%, H 41%", "motion": "turns HCO₂ groups"}, {"frequency_cm-1": 268, "symmetry": "Eg", "relative_intensity": null, "raman_active": true, "kinetic_energy": "O 40%, C 33%, H 27%", "motion": "turns HCO₂ groups"}, {"frequency_cm-1": 269, "symmetry": "Eu (⊥ c)", "relative_intensity": 5, "raman_active": false, "kinetic_energy": "O 38%, H 35%, C 27%", "motion": "turns HCO₂ groups"}, {"frequency_cm-1": 293, "symmetry": "Eg", "relative_intensity": null, "raman_active": true, "kinetic_energy": "O 75%, C 20%", "motion": "shifts HCO₂ groups"}, {"frequency_cm-1": 322, "symmetry": "Eg", "relative_intensity": null, "raman_active": true, "kinetic_energy": "O 66%, C 19%", "motion": "turns HCO₂ groups"}, {"frequency_cm-1": 344, "symmetry": "A1g", "relative_intensity": null, "raman_active": true, "kinetic_energy": "O 73%, C 25%", "motion": "shifts HCO₂ groups"}, {"frequency_cm-1": 348, "symmetry": "A2u (∥ c)", "relative_intensity": 19, "raman_active": false, "kinetic_energy": "Sc 51%, O 37%", "motion": "stretches Sc–O"}, {"frequency_cm-1": 363, "symmetry": "Eu (⊥ c)", "relative_intensity": 2, "raman_active": false, "kinetic_energy": "Sc 45%, O 41%", "motion": "stretches Sc–O"}, {"frequency_cm-1": 379, "symmetry": "Eu (⊥ c)", "relative_intensity": 15, "raman_active": false, "kinetic_energy": "Sc 58%, O 35%", "motion": "stretches Sc–O"}, {"frequency_cm-1": 390, "symmetry": "A2g", "relative_intensity": null, "raman_active": false, "kinetic_energy": "O 69%, C 23%", "motion": "turns HCO₂ groups"}, {"frequency_cm-1": 401, "symmetry": "A1u", "relative_intensity": null, "raman_active": false, "kinetic_energy": "Sc 60%, O 33%", "motion": "stretches Sc–O"}, {"frequency_cm-1": 737, "symmetry": "Eg", "relative_intensity": null, "raman_active": true, "kinetic_energy": "O 66%, C 32%", "motion": "bends HCO₂ groups"}, {"frequency_cm-1": 740, "symmetry": "Eu (⊥ c)", "relative_intensity": 1, "raman_active": false, "kinetic_energy": "O 65%, C 31%", "motion": "bends HCO₂ groups"}, {"frequency_cm-1": 752, "symmetry": "A1g", "relative_intensity": null, "raman_active": true, "kinetic_energy": "O 68%, C 30%", "motion": "bends HCO₂ groups"}, {"frequency_cm-1": 759, "symmetry": "A1u", "relative_intensity": null, "raman_active": false, "kinetic_energy": "O 67%, C 28%", "motion": "bends HCO₂ groups"}, {"frequency_cm-1": 1055, "symmetry": "A2u (∥ c)", "relative_intensity": 0, "raman_active": false, "kinetic_energy": "H 58%, C 37%", "motion": "bends HCO₂ groups"}, {"frequency_cm-1": 1059, "symmetry": "Eu (⊥ c)", "relative_intensity": 0, "raman_active": false, "kinetic_energy": "H 58%, C 36%", "motion": "bends HCO₂ groups"}, {"frequency_cm-1": 1062, "symmetry": "A2g", "relative_intensity": null, "raman_active": false, "kinetic_energy": "H 58%, C 36%", "motion": "bends HCO₂ groups"}, {"frequency_cm-1": 1063, "symmetry": "Eg", "relative_intensity": null, "raman_active": true, "kinetic_energy": "H 58%, C 36%", "motion": "bends HCO₂ groups"}, {"frequency_cm-1": 1396, "symmetry": "A2u (∥ c)", "relative_intensity": 23, "raman_active": false, "kinetic_energy": "H 80%, O 16%", "motion": "bends HCO₂ groups"}, {"frequency_cm-1": 1402, "symmetry": "Eg", "relative_intensity": null, "raman_active": true, "kinetic_energy": "O 54%, C 33%", "motion": "stretches C–O symmetrically"}, {"frequency_cm-1": 1405, "symmetry": "A2g", "relative_intensity": null, "raman_active": false, "kinetic_energy": "H 88%", "motion": "bends HCO₂ groups"}, {"frequency_cm-1": 1406, "symmetry": "Eu (⊥ c)", "relative_intensity": 13, "raman_active": false, "kinetic_energy": "O 44%, H 30%, C 26%", "motion": "stretches C–O symmetrically"}, {"frequency_cm-1": 1407, "symmetry": "A1u", "relative_intensity": null, "raman_active": false, "kinetic_energy": "O 58%, C 39%", "motion": "stretches C–O symmetrically"}, {"frequency_cm-1": 1413, "symmetry": "Eg", "relative_intensity": null, "raman_active": true, "kinetic_energy": "H 78%, O 17%", "motion": "bends HCO₂ groups"}, {"frequency_cm-1": 1416, "symmetry": "Eu (⊥ c)", "relative_intensity": 6, "raman_active": false, "kinetic_energy": "H 62%, O 25%", "motion": "bends HCO₂ groups"}, {"frequency_cm-1": 1417, "symmetry": "A1g", "relative_intensity": null, "raman_active": true, "kinetic_energy": "O 61%, C 36%", "motion": "stretches C–O symmetrically"}, {"frequency_cm-1": 1553, "symmetry": "Eg", "relative_intensity": null, "raman_active": true, "kinetic_energy": "C 72%, O 24%", "motion": "stretches C–O antisymmetrically"}, {"frequency_cm-1": 1554, "symmetry": "A2u (∥ c)", "relative_intensity": 100, "raman_active": false, "kinetic_energy": "C 69%, O 19%", "motion": "stretches C–O antisymmetrically"}, {"frequency_cm-1": 1571, "symmetry": "Eu (⊥ c)", "relative_intensity": 1, "raman_active": false, "kinetic_energy": "C 71%, O 26%", "motion": "stretches C–O antisymmetrically"}, {"frequency_cm-1": 1696, "symmetry": "A2g", "relative_intensity": null, "raman_active": false, "kinetic_energy": "C 67%, O 29%", "motion": "stretches C–O antisymmetrically"}, {"frequency_cm-1": 3058, "symmetry": "A1g", "relative_intensity": null, "raman_active": true, "kinetic_energy": "H 92%", "motion": "stretches C–H"}, {"frequency_cm-1": 3059, "symmetry": "Eg", "relative_intensity": null, "raman_active": true, "kinetic_energy": "H 92%", "motion": "stretches C–H"}, {"frequency_cm-1": 3060, "symmetry": "A1u", "relative_intensity": null, "raman_active": false, "kinetic_energy": "H 92%", "motion": "stretches C–H"}, {"frequency_cm-1": 3060, "symmetry": "Eu (⊥ c)", "relative_intensity": 3, "raman_active": false, "kinetic_energy": "H 92%", "motion": "stretches C–H"}]}, "structure": {"cell": {"a": 10.343, "c": 9.05}, "sites": [["Sc", "6b", 0, 0, 0], ["H", "18e", 0.3283, 0, 0.25], ["C", "18e", 0.2223, 0, 0.25], ["O", "36f", 0.0183, 0.1759, 0.372]], "relaxed_in": "r²SCAN+rVV10", "starting_structure": "a measured one from the Crystallography Open Database"}, "ground_state": {"method": "r²SCAN+rVV10", "program": "dft", "energy_above_hull_meV_per_atom": 123, "magnetic_order": "none"}, "notes_on_the_results": {"notes": ["The Born charges, as means over directions and each element's atoms, are 4.15 for Sc, 0.02 for H, 1.81 for C and −1.61 for O. A line's dipole needn't follow from the mean Born charges, since their principal values run from 0.42 to 3.64 for C and from −3.25 to −0.61 for O.", "The remaining notes are on the crystal's structure and ground state.", "Its volume ends 6% smaller than in the measured structure from which it began. The calculation leaves out thermal and zero-point expansion."]}, "run_times": {"this_property": ["r²SCAN+rVV10 finite-difference Γ-point phonons with their ground state (26 atoms, 54 k-points): 2.3 min on 16 vCPUs (Intel Xeon).", "r²SCAN DFPT permittivity and Born charges with their ground state (26 atoms, 54 k-points, further k-points of its own for the field's response): 13 s on 16 vCPUs (AMD EPYC).", "Together these used 41 vCPU-minutes."]}}